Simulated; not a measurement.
{"formula": "FeRu3", "space_group": "Pmm2", "property": "plasma frequency and Fermi velocity", "method": {"name": "r²SCAN", "program": "The DFT code and BoltzTraP2 26.3.1", "known_error": "In our tests on 28 metals, its plasma frequencies missed the measured ones by 13% in the median and were mostly too high, most of all in the magnets Fe and FeSn, at 1.7 and 2.6 times the measured."}, "notes": ["BoltzTraP2 interpolated the bands from 784 irreducible k-points. The sums over the Fermi surface are at 300 K, without spin–orbit coupling. The plasma frequency is Drude's, unscreened. All electrons are taken to have one mean free path λ, which isn't calculated. Correlations that make electrons heavier are left out.", "These are the figures of the magnetic order that is given, and can change much with that order.", "The remaining notes are on the crystal's structure and ground state.", "r²SCAN puts the magnetic metals Cr, Fe and Co too low in energy beside many of their compounds, so one that has been made can seem unstable, most of all where that element is among its competing phases.", "r²SCAN can give a metal moments that are too large, or that the real one lacks, and can choose the wrong order."], "structure": {"cell": {"a": 2.709, "b": 4.218, "c": 4.599}, "sites": [["Fe", "1a", 0, 0, 0], ["Ru", "1b", 0, 0.5, 0.3378], ["Ru", "1c", 0.5, 0, 0.507], ["Ru", "1d", 0.5, 0.5, 0.8481]], "relaxed_in": "r²SCAN", "starting_structure": "a calculated one from the Alexandria database"}, "values": {"plasma_frequency_eV": 4.16, "rms_fermi_velocity_1e5_m_per_s": 3.31, "resistivity_times_mean_free_path_1e-16_ohm_m2": 10.5, "lowest_plasma_frequency_eV": 3.56, "highest_plasma_frequency_eV": 4.89, "resistivity_times_mean_free_path_along_best_axis_1e-16_ohm_m2": 8.09, "resistivity_times_mean_free_path_along_worst_axis_1e-16_ohm_m2": 12.4}, "ground_state": {"method": "r²SCAN", "program": "dft", "energy_above_hull_meV_per_atom": 78, "magnetic_order": "antiferromagnetic"}, "notes_on_the_results": {"notes": ["The plasma frequency is 4.89 eV along a, 3.92 along c and 3.56 along b, with a root mean square of 4.16. On their own k-mesh, these sums have 0.79 states per eV and atom at the Fermi level.", "The resistivity times λ is 8.09 × 10⁻¹⁶ Ω m² along a, 12.2 along c and 12.4 along b, with a harmonic mean of 10.5."]}, "run_times": {"this_property": ["r²SCAN single point with band energies, 6 runs (8 atoms, 864 k-points, spin-polarised): from 42 s (bands at 128 k-points) to 2.4 min (bands at 392 k-points) on 16 vCPUs (Intel Xeon), summing to 6.8 min.", "BoltzTraP2, band interpolation and Boltzmann transport, 3 runs (8 atoms, 16 bands): from 9 s (128 irreducible k-points) to 13 s (330 irreducible k-points) on 4 vCPUs (AMD EPYC), summing to 31 s.", "Together these used 1.9 vCPU-hours."]}}